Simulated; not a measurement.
{"formula": "VRh2Pt3", "space_group": "Fddd", "property": "plasma frequency and Fermi velocity", "method": {"name": "r²SCAN", "program": "The DFT code and BoltzTraP2 26.3.1", "known_error": "In our tests on 28 metals, its plasma frequencies missed the measured ones by 13% in the median and were mostly too high, most of all in the magnets Fe and FeSn, at 1.7 and 2.6 times the measured."}, "notes": ["BoltzTraP2 interpolated the bands from 3969 irreducible k-points. The sums over the Fermi surface are at 300 K, without spin–orbit coupling. The plasma frequency is Drude's, unscreened. All electrons are taken to have one mean free path λ, which isn't calculated. Correlations that make electrons heavier are left out.", "These are the figures of the magnetic order that is given, and can change much with that order.", "The remaining notes are on the crystal's structure and ground state.", "r²SCAN can give a metal moments that are too large, or that the real one lacks, and can choose the wrong order."], "values": {"plasma_frequency_eV": 3.92, "rms_fermi_velocity_1e5_m_per_s": 2.86, "resistivity_times_mean_free_path_1e-16_ohm_m2": 10.5, "lowest_plasma_frequency_eV": 3.43, "highest_plasma_frequency_eV": 4.49, "resistivity_times_mean_free_path_along_best_axis_1e-16_ohm_m2": 8.82, "resistivity_times_mean_free_path_along_worst_axis_1e-16_ohm_m2": 12.7, "spin_polarisation_of_current_percent": 15}, "structure": {"origin_choice": 2, "cell": {"a": 5.454, "b": 7.705, "c": 16.437}, "sites": [["V", "8a", 0.125, 0.125, 0.125], ["Rh", "16g", 0.125, 0.125, 0.4587], ["Pt", "8b", 0.125, 0.125, 0.625], ["Pt", "16g", 0.125, 0.125, 0.2934]], "relaxed_in": "r²SCAN", "starting_structure": "a calculated one from the Alexandria database"}, "ground_state": {"method": "r²SCAN", "program": "dft", "energy_above_hull_meV_per_atom": 55, "magnetic_order": "ferromagnetic"}, "notes_on_the_results": {"notes": ["The plasma frequency is 4.49 eV along a, 3.77 along c and 3.43 along b, with a root mean square of 3.92.", "The resistivity times λ is 8.82 × 10⁻¹⁶ Ω m² along a, 10.5 along c and 12.7 along b, with a harmonic mean of 10.5.", "The mean plasma frequency is 2.98 eV for the majority spin and 2.55 eV for the minority spin, which add in squares. In these sums the two spins have 0.56 and 0.47 states per eV and atom, with root-mean-square velocities of 2.95 and 2.76 × 10⁵ m/s. With one relaxation time, the current's spin polarisation is 15%, in favour of the majority spin."]}, "run_times": {"this_property": ["r²SCAN single point with band energies, 22 runs (12 atoms, 504 k-points, spin-polarised): from 22 s (bands at 84 k-points) to 2.0 min (bands at 397 k-points) on 16 vCPUs, summing to 16 min.", "BoltzTraP2, band interpolation and Boltzmann transport, 4 runs (12 atoms): from 8 s (24 bands, 84 irreducible k-points) to 17 s (26 bands, 1,407 irreducible k-points) on 4 vCPUs (Intel Xeon), summing to 43 s.", "BoltzTraP2, band interpolation and Boltzmann transport (12 atoms, 26 bands, 3,969 irreducible k-points): 67 s on 32 vCPUs (Intel Xeon).", "Together these used 5.0 vCPU-hours."]}}